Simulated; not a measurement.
{"formula": "NbAu2", "space_group": "P6/mmm", "property": "plasma frequency and Fermi velocity", "method": {"name": "r²SCAN", "program": "The DFT code and BoltzTraP2 26.3.1", "known_error": "In our tests on 28 metals, its plasma frequencies missed the measured ones by 13% in the median and were mostly too high, most of all in the magnets Fe and FeSn, at 1.7 and 2.6 times the measured."}, "notes": ["BoltzTraP2 interpolated the bands from 312 irreducible k-points. The sums over the Fermi surface are at 300 K, without spin–orbit coupling. The plasma frequency is Drude's, unscreened. All electrons are taken to have one mean free path λ, which isn't calculated. Correlations that make electrons heavier are left out."], "caution": "The crystal's structure or ground state is in some doubt; see the notes after the results.", "structure": {"cell": {"a": 4.662, "c": 2.743}, "sites": [["Nb", "1a", 0, 0, 0], ["Au", "2d", "1/3", "2/3", 0.5]], "relaxed_in": "r²SCAN", "starting_structure": "a measured one from the Crystallography Open Database"}, "values": {"plasma_frequency_eV": 4.69, "rms_fermi_velocity_1e5_m_per_s": 7.31, "resistivity_times_mean_free_path_1e-16_ohm_m2": 17.5, "lowest_plasma_frequency_eV": 2.97, "highest_plasma_frequency_eV": 6.95, "resistivity_times_mean_free_path_along_best_axis_1e-16_ohm_m2": 9.36, "resistivity_times_mean_free_path_along_worst_axis_1e-16_ohm_m2": 31.0}, "ground_state": {"method": "r²SCAN", "program": "dft", "energy_above_hull_meV_per_atom": 0, "magnetic_order": "none"}, "notes_on_the_results": {"notes": ["The plasma frequency is 2.97 eV in the ab plane and 6.95 along c, with a root mean square of 4.69.", "The resistivity times λ is 31.0 × 10⁻¹⁶ Ω m² in the ab plane and 9.36 along c, with a harmonic mean of 17.5.", "The remaining notes are on the crystal's structure and ground state.", "Learned potentials relaxed some other structures of this formula and put them higher, and DFT didn't calculate them, so one may still be lower."]}, "run_times": {"this_property": ["r²SCAN single point with band energies, 3 runs (3 atoms, 1,134 k-points): from 4 s (bands at 126 k-points) to 10 s (bands at 312 k-points) on 4 vCPUs (AMD EPYC), summing to 19 s.", "BoltzTraP2, band interpolation and Boltzmann transport, 2 runs (3 atoms): 8 s (3 bands, 126 irreducible k-points) and 8 s (4 bands, 312 irreducible k-points) on 4 vCPUs (AMD EPYC).", "Together these used 2.3 vCPU-minutes."]}}